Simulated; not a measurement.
{"formula": "Ba2P6O17", "space_group": "P2_1", "property": "band gap under pressure", "method": {"name": "r²SCAN, from cells of slightly less and more volume with the shape and atoms relaxed, at 0 K", "program": "dft", "known_error": "In our tests of r²SCAN on nine mostly stiff crystals without moments, the gap's dE/d ln V was on average 1.0 eV from the measured one and its dE/dP 7 meV per GPa, though a soft crystal's error per GPa can be many times that."}, "notes": ["The remaining notes are on the crystal's structure and ground state.", "The gap in r²SCAN is typically 20 to 30% too narrow, by our tests."], "caution": "The crystal's structure or ground state is in some doubt; see the notes after the results.", "values": {"gap_slope_with_pressure_meV_per_GPa": 75.3, "gap_slope_with_log_volume_eV": -2.43, "least_direct_gap_slope_with_log_volume_eV": -2.43, "hydrostatic_bulk_modulus_GPa": 32.3}, "structure": {"cell": {"a": 7.388, "b": 13.424, "c": 7.46, "beta": 105.64}, "sites": [["Ba", "2a", 0.1148, 0, 0.2639], ["Ba", "2a", 0.163, 0.2163, 0.7048], ["P", "2a", 0.009, 0.7818, 0.8253], ["P", "2a", 0.0643, 0.4972, 0.2775], ["P", "2a", 0.3864, 0.6918, 0.8448], ["P", "2a", 0.3905, 0.4778, 0.8564], ["P", "2a", 0.3994, 0.7827, 0.4983], ["P", "2a", 0.4789, 0.4688, 0.2765], ["O", "2a", 0.0383, 0.3805, 0.3032], ["O", "2a", 0.0188, 0.2998, 0.9891], ["O", "2a", 0.0595, 0.5474, 0.4532], ["O", "2a", 0.0618, 0.0365, 0.8984], ["O", "2a", 0.0813, 0.1991, 0.2996], ["O", "2a", 0.2039, 0.821, 0.4327], ["O", "2a", 0.2272, 0.4104, 0.7952], ["O", "2a", 0.2374, 0.7727, 0.8556], ["O", "2a", 0.2759, 0.5082, 0.2533], ["O", "2a", 0.2939, 0.5879, 0.8676], ["O", "2a", 0.3691, 0.0316, 0.6132], ["O", "2a", 0.3971, 0.6903, 0.6374], ["O", "2a", 0.4319, 0.2077, 0.0205], ["O", "2a", 0.4638, 0.9859, 0.2433], ["O", "2a", 0.4726, 0.3598, 0.3478], ["O", "2a", 0.4964, 0.4574, 0.0725], ["O", "2a", 0.4905, 0.2532, 0.6297]], "relaxed_in": "r²SCAN", "starting_structure": "a calculated one from the Materials Project"}, "ground_state": {"method": "r²SCAN", "program": "dft", "energy_above_hull_meV_per_atom": 0, "band_gap_eV": 6.26, "magnetic_order": "none"}, "notes_on_the_results": {"notes": ["With 2% less and more volume (steps of 0.02 in ln V), and the shape and atoms relaxed, the pressure changes by +0.72 and −0.57 GPa, which is a bulk modulus of 32.3 GPa. Each 1% of volume changes a by 0.21%, b by 0.42% and c by 0.32%, and the angles too.", "The r²SCAN gap changes by +52 meV when squeezed and by −45 meV when stretched, so dE/d ln V is −2.43 eV and dE/dP is 75.3 meV per GPa.", "The gap stays direct, so the least direct gap has nearly the same slope.", "The remaining notes are on the crystal's structure and ground state.", "Learned potentials relaxed some other structures of this formula and put them higher, and DFT didn't calculate them, so one may still be lower."]}, "run_times": {"this_property": ["r²SCAN relaxation in a fixed cell, 7 runs (50 atoms, 60 k-points): from 2.2 min to 5.2 min (both of those: 7 steps) on 16 vCPUs (Intel Xeon), summing to 26 min.", "r²SCAN single point with band energies, 3 runs (50 atoms, 12 k-points, bands at 16 k-points): 33 to 45 s each on 16 vCPUs (Intel Xeon), summing to 1.9 min.", "Together these used 7.5 vCPU-hours."]}}